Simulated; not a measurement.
{"formula": "Li2CdSiO4", "space_group": "Pnma", "property": "band gap", "method": {"name": "HSE06, without phonons or spin–orbit coupling, but for the values that name the coupling", "program": "dft", "known_error": "In our tests on crystals other than halides to which it gave 4 to 6 eV, HSE06 missed 14 measured band gaps by 0.4 eV on average, nearly always too narrow, and 28 edges of absorption by as much, either way."}, "notes": ["HSE06's band edges were sought on its k-mesh, at points where the ground state's bands lie at or near their edges, and where its own levels pointed to a narrower gap. So a place that symmetry doesn't fix is usually taken from those bands, and is only rough.", "Coordinates of k are in the reciprocal axes of the conventional cell."], "values": {"band_gap_eV": 4.61, "gap_type": "indirect", "valence_top_at": "near k = (0.05, 0.43, 0.42)", "conduction_bottom_at": "Γ", "least_direct_gap_eV": 4.76, "least_direct_gap_at": "Γ", "band_gap_with_spin_orbit_eV": 4.61}, "structure": {"cell": {"a": 10.64, "b": 6.498, "c": 5.102}, "sites": [["Li", "8d", 0.0881, 0.0001, 0.1718], ["Cd", "4c", 0.1607, 0.25, 0.6719], ["Si", "4c", 0.3423, 0.25, 0.1659], ["O", "4c", 0.1913, 0.25, 0.2403], ["O", "4c", 0.3553, 0.25, 0.8462], ["O", "8d", 0.0895, 0.5472, 0.7909]], "relaxed_in": "r²SCAN", "starting_structure": "a calculated one from the Materials Project"}, "ground_state": {"method": "r²SCAN", "program": "dft", "energy_above_hull_meV_per_atom": 0, "band_gap_eV": 3.51, "magnetic_order": "none"}, "notes_on_the_results": {"notes": ["Spin–orbit coupling doesn't change the gap in r²SCAN on this structure, and so is taken not to change HSE06's."]}, "run_times": {"this_property": ["HSE06 single point with band energies (32 atoms, 18 k-points, bands at 7 k-points): 30 s on 16 vCPUs (AMD EPYC).", "r²SCAN+SOC single point with band energies (32 atoms, 36 k-points, with a search for the band edges over many further k-points): 24 s on 16 vCPUs (AMD EPYC).", "Together these used 14 vCPU-minutes.", "Of these, the runs added for a study of the band edges with spin–orbit coupling (methods run: r²SCAN+SOC) used 6.4 vCPU-minutes.", "A calculation may also rest on runs that weren't added for it."]}}